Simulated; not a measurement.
{"formula": "Hf3O3N2", "space_group": "Cmcm", "property": "surface energy and band edges", "of": {"face": "(0 1 0)", "termination": "2 O, with 2 Hf at 1.05 Å beneath it as cut"}, "method": {"name": "r²SCAN on a slab, with HSE06 for the band edges that are marked so", "program": "dft", "known_error": "In our tests on ten faces, ionisation energies were on average 0.4 eV off in HSE06 and 0.8 in r²SCAN, and up to 1.1 and 1.7 too low (MgO), and seven faces' affinities 0.3 and 0.4 eV off on average, and up to 0.9 and 1.2; the surface energy is untested."}, "notes": ["The band edges are the crystal's own, and leave out the face's states in the gap.", "The cut breaks 9.4 Hf–O (2.06 Å) bonds per nm², for the two new faces together.", "The slab is bare and stoichiometric. A learned potential (PET-OMat) chose its cut and starting positions, from which r²SCAN relaxed it, with its middle held. A reconstruction may have been missed.", "The values leave out spin–orbit coupling.", "The remaining notes are on the crystal's structure and ground state.", "The gap in r²SCAN is typically 20 to 30% too narrow, by our tests."], "caution": "The crystal's structure or ground state is in some doubt; see the notes after the results.", "values": {"surface_energy_J_per_m2": 1.3, "ionisation_energy_eV": 6.43, "electron_affinity_eV": 2.69, "ionisation_energy_hse06_eV": 6.94, "electron_affinity_hse06_eV": 2.37, "gap_at_face_eV": 3.42, "empty_surface_states_below_conduction_bottom_eV": 0.31, "tensile_surface_stress_averaged_over_directions_N_per_m": -0.1, "outer_atoms_move_out_from_slab_middle_A": {"O": -0.04}}, "structure": {"cell": {"a": 4.031, "b": 10.51, "c": 10.535}, "sites": [["Hf", "4c", 0, 0.1918, 0.25], ["Hf", "8f", 0, 0.1438, 0.5571], ["O", "4c", 0, 0.7519, 0.25], ["O", "8f", 0, 0.0436, 0.116], ["N", "8f", 0, 0.3008, 0.0789]], "relaxed_in": "r²SCAN", "starting_structure": "a calculated one from the Materials Project", "slab": {"atoms": 48, "thickness_A": 15.8, "surface_cell": {"a": 4.03, "b": 10.54, "gamma": 90.0}}}, "ground_state": {"method": "r²SCAN", "program": "dft", "energy_above_hull_meV_per_atom": 25, "magnetic_order": "none"}, "notes_on_the_results": {"notes": ["The remaining notes are on the crystal's structure and ground state.", "The crystal lies 25 meV per atom above another structure of this formula, one from our own calculations in space group Cmc2_1."]}, "run_times": {"this_property": ["The learned potential PET-OMat, first guess at the structure, which DFT may not use (16 atoms): 11 s on 4 vCPUs (AMD EPYC).", "The learned potential PET-OMat, screening and relaxations of candidate slabs, 3 runs (at most 128 atoms): from 53 s (1 face) to 6.7 min (15 faces) on 16 vCPUs, summing to 8.6 min.", "r²SCAN relaxation in a fixed cell, 2 runs (cell with vacuum): 31 s (32 atoms, 8 k-points, 7 steps) and 49 s (48 atoms, 6 k-points, 6 steps) on 4 vCPUs.", "r²SCAN single point, 5 runs: from 12 s (16 atoms, 50 k-points) to 41 s (48 atoms, 8 k-points, cell with vacuum) on 4 vCPUs, summing to 2.2 min.", "r²SCAN relaxation in a fixed cell, 4 runs (cell with vacuum): from 48 s (48 atoms, 8 k-points, 7 steps) to 1.8 min (144 atoms, 4 k-points, 6 steps) on 16 vCPUs (Intel Xeon), summing to 5.7 min.", "r²SCAN single point, 4 runs (cell with vacuum): from 45 s (96 atoms, 4 k-points) to 66 s (144 atoms, 4 k-points) on 16 vCPUs (Intel Xeon), summing to 3.7 min.", "r²SCAN single point, 3 runs (cell with vacuum): from 26 s (32 atoms, 6 k-points) to 73 s (48 atoms, 10 k-points) on 4 vCPUs (Intel Xeon), summing to 2.6 min.", "r²SCAN single point with band energies, 3 runs (cell with vacuum): from 95 s (80 atoms, 8 k-points, bands at 18 k-points) to 4.5 min (144 atoms, 4 k-points, bands at 12 k-points) on 16 vCPUs (Intel Xeon), summing to 7.8 min.", "r²SCAN single point with band energies, 2 runs (16 atoms, bands at 1 k-point): 7 s (24 k-points) and 8 s (30 k-points) on 4 vCPUs (Intel Xeon).", "HSE06 single point with band energies (16 atoms, 24 k-points, bands at 3 k-points): 26 s on 16 vCPUs (AMD EPYC).", "HSE06 single point, 3 runs (cell with vacuum): from 63 s (32 atoms, 6 k-points) to 6.5 min (96 atoms, 4 k-points) on 16 vCPUs (Intel Xeon), summing to 9.6 min.", "Together these used 10 vCPU-hours.", "These runs were for 3 cuts of its faces together."]}}